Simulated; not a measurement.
{"formula": "RbCa2GaO4", "space_group": "Cmcm", "property": "band gap", "method": {"name": "HSE06, without phonons or spin–orbit coupling, but for the values that name the coupling", "program": "dft", "known_error": "In our tests on crystals other than halides to which it gave 4 to 6 eV, HSE06 missed 14 measured band gaps by 0.4 eV on average, nearly always too narrow, and 28 edges of absorption by as much, either way."}, "notes": ["HSE06's band edges were sought on its k-mesh, at points where the ground state's bands lie at or near their edges, and where its own levels pointed to a narrower gap. So a place that symmetry doesn't fix is usually taken from those bands, and is only rough.", "Coordinates of k are in the reciprocal axes of the conventional cell."], "values": {"band_gap_eV": 4.51, "gap_type": "indirect", "valence_top_at": "near k = (0.44, 1, 0)", "conduction_bottom_at": "Γ", "least_direct_gap_eV": 4.55, "least_direct_gap_at": "Γ", "band_gap_with_spin_orbit_eV": 4.51}, "structure": {"cell": {"a": 3.348, "b": 12.248, "c": 11.821}, "sites": [["Rb", "4c", 0, 0.0899, 0.25], ["Ca", "8f", 0, 0.3711, 0.0342], ["Ga", "4c", 0, 0.8207, 0.25], ["O", "4a", 0, 0, 0], ["O", "4c", 0, 0.3995, 0.25], ["O", "8f", 0, 0.2493, 0.6146]], "relaxed_in": "r²SCAN", "starting_structure": "a calculated one from the Alexandria database"}, "ground_state": {"method": "r²SCAN", "program": "dft", "energy_above_hull_meV_per_atom": 53, "band_gap_eV": 3.52, "magnetic_order": "none"}, "notes_on_the_results": {"notes": ["Spin–orbit coupling doesn't change the gap in r²SCAN on this structure, and so is taken not to change HSE06's."]}, "run_times": {"this_property": ["HSE06 single point with band energies (16 atoms, 24 k-points, bands at 4 k-points): 20 s on 16 vCPUs (Intel Xeon).", "r²SCAN+SOC single point with band energies (16 atoms, 48 k-points, with a search for the band edges over many further k-points): 29 s on 16 vCPUs (Intel Xeon).", "Together these used 13 vCPU-minutes.", "Of these, the runs added for a study of the band edges with spin–orbit coupling (methods run: r²SCAN+SOC) used 7.7 vCPU-minutes.", "A calculation may also rest on runs that weren't added for it."]}}